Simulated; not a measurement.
{"material": "amorphous SiO₂/largely crystalline HfO₂ with an oxide layer of 50% Be and 50% C, at 3.6×10¹⁴ cations/cm²", "family": "thinner and thicker dipole layers between amorphous silica and largely crystalline hafnia", "design": {"dopant": "Be", "codopant": "C", "share": 50, "cations": 4}, "added_cations_1e14_per_cm2": {"Be": 1.81, "C": 1.81}, "method": "Learned potentials made this structure. NEP89 quenched the two films, and PET-MAD relaxed them, and then, with every mass set to 25 u, melted the middle of the stack at 5000 K, held it at 3200 K for 4.5 ps, cooled it to 1400 K in 9 ps and then to 100 K, and relaxed it. r²SCAN at 500 eV (PAW, Γ point, dipole correction) then relaxed it for up to 12 steps, towards 0.12 eV/Å. Atoms tagged 0 stayed where the potentials put them, and those tagged 2 moved as one body. The undoped stacks' and crystalline oxides' values were calculated beforehand in the DFT code, with the same PAW files. A threshold shift is the vacuum step of a blank, which is the same stack with a layer of HfO₂, less this stack's. In trials with C alone, at eight cations a cell, no chain of bonds joined the silica to the hafnia in 12 of 16 cells. The shift of such a cell is that of two separate faces with the oxide between them, and not of a bonded gate stack. About half of the carbon was free CO₂. The blank's layer has as many cations as this one. What HSE06 adds to the blank is taken from a blank with eight. No cell was tested for whether bonds still join the silica to the hafnia.", "check_against_measurements": "At this dose the method failed its check. With La, Al and Y, mean shifts from the blank were 0.165 V off, where predicting no shift gives 0.166, though the three came out in the measured order. From the stack with no layer, which wasn't the check's zero, they were 0.05 V off. The measured values were interpolated or scaled from other doses, and the other elements and quantities are unchecked at this one. No measured shift was compared for Be. No measured shift was compared for C.", "limits": "There is no silicon channel, gate metal or fixed charge, and the layer was put at the interface by hand. The potentials have no explicit long-range electrostatics. PET-MAD's energies favour large dipoles more than r²SCAN's do, so it probably exaggerates differences between layers. The slab's free faces can set its gap. The melt's height is fixed by an assumed volume for each oxide, which the added thickness mostly repeats.", "note": "This is one small glass. Its step scatters from glass to glass by 0.6 to 1.2 V, depending on the layer, so only the mean of many is a prediction. A state's shares are as the DFT code divides it among the atoms, and another division would give other shares.", "zero_of_the_shifts": "The blank only adds HfO₂ to HfO₂, which should shift nothing, yet its vacuum step lies 0.21 ± 0.05 V from that of the stack with no layer, for an unknown cause. So the zero of these shifts is unsure by about that much, and those from the blank were mostly more negative than the measured ones. This layer's mean shift is negative from the blank and positive from the stack with no layer, so the calculation doesn't show which way it moves a threshold.", "threshold_shift_of_all_cells_V": {"mean": -0.078, "standard_error": 0.097, "cells": 120, "mean_from_the_stack_with_no_layer": 0.145}, "r2SCAN": {"vacuum_step_hafnia_less_silica_eV": -0.272, "slab_gap_eV": 4.529, "highest_filled_state_shares": {"O": 0.95, "Si": 0.0, "Hf": 0.05, "C": 0.0, "Be": 0.0}, "lowest_empty_state_shares": {"O": 0.69, "Si": 0.22, "Hf": 0.07, "C": 0.01, "Be": 0.01}, "threshold_shift_V": -0.999, "largest_force_left_eV_per_angstrom": 0.394, "dopants": {"Be": {"effective_coordination_number": 2.53, "oxygen_bond_angstrom": 1.548, "share_of_its_oxygens_on_Si": 0.4, "share_of_its_oxygens_on_Hf": 0.4}, "C": {"effective_coordination_number": 2.39, "oxygen_bond_angstrom": 1.226, "share_of_its_oxygens_on_Si": 0.2, "share_of_its_oxygens_on_Hf": 0.2}}, "Si_O_Si_bridges": 46, "oxygens_on_one_Si": 4, "O_O_bonds": 0}, "structure_from_the_learned_potentials": {"cell_angstrom": [10.5, 10.5, 28.0], "elements": "O Si O O O Si Si Si Si O O Si O O O O Si O O O O O O Si O Si O O O O O Si O O O O Si O O Si O O Si O Si Si O O O Si Si Si Si O Si Si O Si O O O Si Si O O O O O O O O O O Hf O O O Hf Hf Hf O O O Hf O O O O Hf Hf Hf Hf O Hf Hf O O O O O Hf Hf O O O Hf Hf Hf O O O O O O O Hf O O O O O O O Hf O O Hf Hf Hf O O Hf O O O O Hf O O O O O O Hf O C C O Be O Be O O O", "tags": "1001110111111100000110001101011101111010101110000101000111010000011100012222111221212111111121221122212122212222111211122112121221112211221122121111111111", "positions_angstrom": [[4.426, 9.436, 12.602], [4.524, 10.298, 5.964], [1.972, 4.996, 6.51], [3.645, 10.489, 10.161], [2.48, 5.37, 10.923], [4.296, 3.12, 12.242], [3.104, 3.962, 7.08], [10.392, 6.734, 12.439], [5.798, 7.313, 10.231], [0.893, 8.84, 10.27], [9.186, 6.123, 13.294], [0.674, 9.509, 11.75], [3.926, 1.553, 12.297], [7.337, 4.029, 10.822], [4.598, 0.019, 7.602], [3.506, 0.895, 5.3], [0.924, 6.164, 6.975], [7.426, 4.479, 6.357], [9.435, 8.549, 8.674], [1.149, 5.847, 12.985], [7.913, 9.416, 12.545], [1.912, 10.171, 6.905], [0.801, 6.593, 8.544], [9.848, 1.529, 6.308], [0.235, 8.302, 12.751], [8.454, 4.925, 14.095], [3.828, 8.836, 5.739], [7.608, 1.51, 11.826], [4.62, 3.964, 6.413], [3.363, 4.184, 13.063], [4.621, 6.266, 9.932], [0.022, 7.642, 9.539], [3.237, 8.404, 8.258], [5.854, 3.334, 12.817], [6.901, 5.474, 14.298], [3.581, 6.865, 12.902], [3.559, 0.038, 11.802], [7.57, 10.186, 7.557], [8.406, 3.604, 13.141], [2.565, 8.672, 6.784], [10.082, 0.202, 11.846], [9.697, 3.078, 6.714], [7.349, 3.068, 12.089], [5.904, 7.471, 11.846], [4.856, 7.902, 13.034], [2.15, 1.126, 6.183], [9.974, 0.565, 7.621], [9.91, 5.659, 6.591], [6.497, 2.114, 6.944], [3.736, 4.948, 10.001], [7.138, 0.727, 6.373], [8.483, 0.165, 11.569], [8.919, 4.444, 7.062], [8.658, 4.427, 8.681], [4.135, 9.626, 8.886], [7.3, 4.86, 9.456], [5.428, 8.729, 9.506], [2.662, 5.591, 12.52], [6.092, 4.233, 8.559], [2.034, 10.222, 12.202], [2.488, 2.455, 7.079], [8.942, 10.105, 8.439], [6.124, 3.7, 7.016], [1.508, 7.546, 6.301], [8.492, 1.073, 5.528], [7.115, 6.47, 9.687], [8.434, 0.007, 9.947], [10.039, 6.726, 10.824], [3.309, 4.565, 8.545], [6.03, 0.002, 5.428], [0.724, 1.404, 5.451], [4.384, 3.63, 10.715], [3.565, 2.852, 20.882], [5.315, 3.969, 21.163], [0.068, 5.379, 20.681], [5.309, 5.34, 22.632], [1.796, 6.839, 18.854], [7.047, 0.25, 18.607], [7.023, 5.551, 18.492], [7.068, 1.386, 22.272], [7.066, 0.129, 20.691], [8.918, 4.309, 18.98], [1.814, 0.09, 22.644], [5.067, 3.141, 17.179], [7.063, 8.103, 20.874], [5.268, 9.453, 19.014], [1.815, 9.505, 18.986], [0.065, 7.165, 16.986], [1.796, 8.279, 17.371], [3.57, 0.41, 18.522], [0.047, 5.795, 18.586], [1.824, 3.018, 17.554], [3.554, 5.38, 20.681], [9.072, 3.303, 17.162], [8.819, 3.968, 21.166], [8.812, 5.342, 22.633], [0.15, 1.942, 17.014], [5.223, 4.307, 19.01], [8.821, 0.09, 22.643], [5.316, 0.09, 22.646], [5.313, 9.22, 21.173], [3.544, 5.714, 18.574], [3.562, 0.128, 20.689], [5.481, 1.473, 18.38], [0.068, 2.853, 20.884], [3.559, 6.631, 22.267], [1.816, 3.97, 21.17], [10.481, 0.465, 18.49], [0.067, 0.13, 20.685], [0.062, 8.104, 20.876], [5.319, 2.533, 22.692], [1.808, 7.783, 22.696], [7.056, 3.945, 17.281], [5.378, 6.802, 18.663], [3.417, 4.373, 17.092], [3.567, 1.383, 22.272], [3.493, 7.114, 17.005], [8.677, 6.821, 18.61], [8.818, 9.479, 18.989], [1.818, 2.532, 22.7], [5.313, 7.78, 22.694], [6.985, 6.982, 16.616], [8.58, 1.513, 18.279], [7.06, 6.633, 22.262], [3.587, 9.579, 17.044], [7.058, 5.379, 20.677], [5.24, 8.245, 17.239], [8.814, 9.221, 21.169], [0.068, 1.381, 22.273], [0.307, 4.426, 17.19], [5.448, 7.817, 14.534], [8.793, 8.296, 17.194], [7.07, 2.854, 20.879], [8.809, 7.782, 22.693], [5.374, 3.303, 15.296], [1.773, 1.502, 18.917], [1.811, 9.221, 21.17], [3.561, 8.103, 20.882], [8.52, 10.474, 14.448], [1.875, 4.282, 19.13], [1.812, 5.341, 22.643], [8.817, 2.533, 22.699], [0.009, 9.616, 17.044], [0.062, 6.634, 22.266], [1.825, 8.993, 15.06], [1.714, 10.15, 14.905], [8.174, 9.427, 13.938], [9.012, 4.354, 15.455], [5.96, 4.19, 14.313], [3.42, 1.846, 17.046], [6.81, 7.096, 14.948], [8.056, 8.293, 14.575], [7.005, 9.497, 17.056], [1.614, 0.782, 14.763]]}, "structure_after_r2SCAN": {"cell_angstrom": [10.5, 10.5, 28.0], "elements": "O Si O O O Si Si Si Si O O Si O O O O Si O O O O O O Si O Si O O O O O Si O O O O Si O O Si O O Si O Si Si O O O Si Si Si Si O Si Si O Si O O O Si Si O O O O O O O O O O Hf O O O Hf Hf Hf O O O Hf O O O O Hf Hf Hf Hf O Hf Hf O O O O O Hf Hf O O O Hf Hf Hf O O O O O O O Hf O O O O O O O Hf O O Hf Hf Hf O O Hf O O O O Hf O O O O O O Hf O C C O Be O Be O O O", "tags": "1001110111111100000110001101011101111010101110000101000111010000011100012222111221212111111121221122212122212222111211122112121221112211221122121111111111", "positions_angstrom": [[4.505, 9.566, 12.322], [4.524, 10.298, 5.964], [1.972, 4.996, 6.51], [3.625, 10.614, 10.049], [2.49, 5.462, 10.879], [4.352, 3.267, 12.243], [3.104, 3.962, 7.08], [10.465, 6.917, 12.425], [5.834, 7.358, 10.127], [0.95, 8.94, 10.201], [9.175, 6.477, 13.24], [0.759, 9.652, 11.673], [3.99, 1.694, 12.228], [7.308, 4.162, 10.822], [4.598, 0.019, 7.602], [3.506, 0.895, 5.3], [0.924, 6.164, 6.975], [7.426, 4.479, 6.357], [9.435, 8.549, 8.674], [1.184, 5.985, 12.97], [7.996, 9.694, 12.697], [1.912, 10.171, 6.905], [0.801, 6.593, 8.544], [9.848, 1.529, 6.308], [0.355, 8.473, 12.706], [8.399, 5.303, 14.017], [3.828, 8.836, 5.739], [7.762, 1.714, 11.848], [4.62, 3.964, 6.413], [3.396, 4.33, 13.038], [4.63, 6.346, 9.821], [0.077, 7.703, 9.522], [3.237, 8.404, 8.258], [5.896, 3.468, 12.854], [6.857, 5.825, 14.211], [3.616, 7.017, 12.734], [3.598, 0.208, 11.683], [7.57, 10.186, 7.557], [8.424, 3.934, 13.112], [2.565, 8.672, 6.784], [10.162, 0.342, 11.753], [9.697, 3.078, 6.714], [7.395, 3.257, 12.122], [5.984, 7.533, 11.722], [4.894, 8.06, 12.831], [2.15, 1.126, 6.183], [9.974, 0.565, 7.621], [9.91, 5.659, 6.591], [6.497, 2.114, 6.944], [3.751, 5.032, 9.971], [7.138, 0.727, 6.373], [8.56, 0.328, 11.566], [8.919, 4.444, 7.062], [8.658, 4.427, 8.681], [4.135, 9.626, 8.886], [7.298, 4.904, 9.419], [5.453, 8.789, 9.453], [2.69, 5.724, 12.47], [6.092, 4.233, 8.559], [2.086, 10.416, 12.13], [2.488, 2.455, 7.079], [8.942, 10.105, 8.439], [6.124, 3.7, 7.016], [1.508, 7.546, 6.301], [8.492, 1.073, 5.528], [7.135, 6.524, 9.551], [8.424, 0.028, 9.962], [10.11, 6.836, 10.821], [3.309, 4.565, 8.545], [6.03, 0.002, 5.428], [0.724, 1.404, 5.451], [4.453, 3.773, 10.72], [3.467, 4.003, 20.87], [5.218, 5.119, 21.152], [-0.029, 6.529, 20.67], [5.211, 6.49, 22.621], [1.697, 7.944, 18.829], [6.97, 1.229, 18.588], [6.887, 6.609, 18.445], [6.97, 2.536, 22.261], [6.968, 1.28, 20.679], [8.772, 5.457, 19.0], [1.716, 1.24, 22.633], [4.984, 4.136, 17.171], [6.965, 9.253, 20.862], [5.199, 10.554, 19.019], [1.718, 10.628, 18.964], [0.06, 8.234, 16.89], [1.761, 9.346, 17.359], [3.479, 1.48, 18.512], [-0.074, 6.907, 18.549], [1.725, 4.096, 17.559], [3.456, 6.53, 20.67], [8.953, 4.294, 17.264], [8.721, 5.118, 21.154], [8.714, 6.493, 22.622], [0.081, 2.977, 17.064], [5.129, 5.386, 18.982], [8.723, 1.24, 22.631], [5.218, 1.241, 22.634], [5.215, 10.371, 21.162], [3.439, 6.757, 18.563], [3.464, 1.278, 20.678], [5.424, 2.503, 18.332], [-0.03, 4.003, 20.872], [3.461, 7.781, 22.255], [1.718, 5.12, 21.158], [10.441, 1.54, 18.525], [-0.031, 1.281, 20.674], [-0.036, 9.255, 20.865], [5.221, 3.683, 22.681], [1.71, 8.933, 22.685], [6.965, 4.96, 17.254], [5.234, 7.902, 18.842], [3.35, 5.404, 17.054], [3.469, 2.534, 22.261], [3.425, 8.134, 16.999], [8.563, 7.924, 18.373], [8.774, 10.571, 18.958], [1.72, 3.683, 22.688], [5.216, 8.931, 22.683], [6.486, 7.675, 16.633], [8.474, 2.551, 18.304], [6.963, 7.784, 22.25], [3.515, 10.604, 17.058], [6.96, 6.529, 20.666], [5.15, 9.209, 17.341], [8.716, 10.371, 21.158], [-0.03, 2.532, 22.262], [0.148, 5.494, 17.207], [5.421, 8.16, 14.308], [8.876, 9.445, 17.036], [6.972, 4.004, 20.868], [8.711, 8.933, 22.682], [5.323, 3.824, 15.312], [1.703, 2.628, 18.963], [1.714, 10.371, 21.158], [3.463, 9.254, 20.871], [8.993, 10.593, 14.542], [1.784, 5.403, 19.102], [1.714, 6.491, 22.632], [8.719, 3.684, 22.688], [-0.022, 10.702, 17.037], [-0.036, 7.785, 22.255], [1.695, 10.015, 15.004], [1.537, 11.145, 14.726], [8.352, 9.668, 14.031], [9.01, 4.81, 15.373], [5.952, 4.57, 14.268], [3.291, 2.878, 17.056], [6.628, 7.592, 15.038], [8.015, 8.637, 14.756], [6.954, 10.392, 17.036], [1.409, 1.751, 14.431]]}, "run_times": ["melt and quench of 2 cells with the learned potential PET-MAD, 64 runs (154 atoms): 2,190 to 4,213 s each on 4 vCPUs (AMD EPYC, Intel Xeon).", "r²SCAN relaxation, 121 runs (154 atoms): 111 to 4,008 s each on 16 vCPUs (AMD EPYC, Intel Xeon).", "HSE06 single point, 4 runs (154 atoms): 328 to 388 s each on 16 vCPUs (AMD EPYC)."]}